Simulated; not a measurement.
{"step": "chd* → cyclo[CH2CHCHCHCHCH]* + H*", "abbreviations": {"chd": "1,3-cyclohexadiene, C6H8"}, "face": "Ru(10-15)", "about": "Part of a network of reactions for the thermal atomic layer deposition of Ru on itself. The slab was cut from the crystal at rev-vdW-DF2's lattice (a = 2.711, c = 4.276 Å), and is 7.2 Å thick, with its lowest 50% of atoms held. It has narrow (0001) terraces, between steps of both close-packed sorts. In rev-vdW-DF2's tests of this slab with Cl, CO and an adatom, a finer k-mesh than the energies' moved an energy of adsorption by up to 0.01 eV (0.6%), a wider cell (where the site was the same) by 0.01 eV (0.6%), and more held layers by 0.13 eV (7.0%), where the percentages are of those energies' mean size.", "method": "Plane-wave PAW DFT in our DFT code. rev-vdW-DF2 made the structures and vibrations, from starts that learned potentials proposed, and r²SCAN+rVV10, optB88-vdW and RPBE are single points on those structures. optB88-vdW is close kin to rev-vdW-DF2, so their agreement shows little, and RPBE has no dispersion, so it binds large fragments too weakly. A star marks what is adsorbed. Each fragment is alone in its cell on a clean face, where a film that grows is crowded and rough. Energies are electronic, with no zero-point energy unless they say so. The slab is Ru80, with its lowest 40 atoms held, in a cell of 1.35 nm² by 25 Å, with a dipole correction. Its k-mesh is 2×2 shifted for structures and 3×3 for energies, which are extrapolated from a Gaussian smearing of 0.2 eV. Each energy had a search for lower electronic states. rev-vdW-DF2's also tested for a magnet, and the other methods have spin only where it found one. Wavenumbers are with the slab held still, so by the reduced mass the stretch of a bond to one of its atoms is too low, by up to about half where that atom is much the lighter. Reactants and products are each at their lowest found, and apart, from runs that aren't among those timed here. Free molecules and solids were relaxed in rev-vdW-DF2 too, in cells and meshes of their own, and each method has one cutoff for them and the slab. Atoms count as bonded within 1.22 times the sum of their covalent radii plus 0.1 Å, and hollows of different stacking aren't told apart.", "search": "The learned potential PET-MAD began 18 scans and 40 guesses with the bonds half made, and refined the lowest, which it also tried at 24 other places. Another learned potential climbed from 32 copies of the lowest tops. DFT tried 2 of the lowest paths, and a lower one may exist. Moves between sites and conformers are taken to be faster than the step. One calculator jumped between all these structures, which is the likely cause of any warning on its trajectory's energy.", "known_errors": ["Against 15 barriers of small molecules on Ru, Rh, Ir and NiAl, derived from measurements (three are those of functionals that match molecular beams, one of them RPBE), the mean absolute error was 0.41 eV (46% of the mean size) in rev-vdW-DF2, 0.50 (55%) in r²SCAN+rVV10, 0.35 (39%) in optB88-vdW and 0.16 (18%) in RPBE. On average rev-vdW-DF2 put the 7 from the gas 0.56 eV (77%) too low, the 5 splittings on the surface 0.29 eV (31%) too low and the 3 recombinations 0.28 eV (22%) too high. In rev-vdW-DF2, 29 differences between them of over 0.2 eV (0.87 on average) were 58% off, and 86% had the right sign. So rev-vdW-DF2 missed our pass mark (0.2 eV and 25%, with differences under 50% off and 85% right in sign). RPBE met it. Trends between faces are barely tested. No measured case had a halogen, a precursor or a large ligand, or was on Mo or a silicide.", "A random 162 steps were searched again on PET-MAD alone, about three times as hard and from another seed. In rev-vdW-DF2 its top was over 0.1 eV lower (about 14% of a typical barrier) in 24, and that much higher in 11. Only 10 of the lower ones were converged saddles that lead to the products, and those were at most 0.5 eV lower.", "As a test of the program alone, VASP made r²SCAN+rVV10 single points on the same structures for 1099 steps of smaller fragments without spin. Its barriers differed from our DFT code's by a mean 0.004 eV (0.6% of their mean size), and by at most 0.03."], "outcome": "The top is a saddle that was converged on DFT's forces, with a negative curvature along its mode. DFT relaxations from its two sides gave the structures before and after it. Those could stop at 0.05 eV/Å, so either may be a shelf and no true minimum.", "top_above_the_reactants_eV": {"rev-vdW-DF2": 0.24, "r²SCAN+rVV10": 0.23, "optB88-vdW": 0.32, "RPBE": 0.35, "range": "0.12 eV, 42% of their mean size (0.09 eV without RPBE)"}, "top_above_the_free_molecule_eV": {"rev-vdW-DF2": -2.81, "r²SCAN+rVV10": -3.21, "optB88-vdW": -2.65, "RPBE": -1.25, "range": "1.96 eV, 79% of their mean size (0.56 eV without RPBE)", "signs": "agree"}, "reaction_energy_eV": {"rev-vdW-DF2": -0.41, "r²SCAN+rVV10": -0.49, "optB88-vdW": -0.36, "RPBE": -0.31, "range": "0.18 eV, 46% of their mean size (0.13 eV without RPBE)", "signs": "agree"}, "rates": {"about": "By transition-state theory, at kT/h over the highest in free energy of the top and the two sides, with no tunnelling, diffusion or count of equivalent paths. Where two fragments meet, a constant is per site, and is to be multiplied by both coverages. The adsorbate's atoms vibrate harmonically on a rigid slab, with imaginary modes and those under 50 cm⁻¹ raised to that, which understates the entropy of what is loosely bound.", "°C": [200, 300, 400], "forward": {"rev-vdW-DF2_zero_point_change_to_the_top_eV": -0.12, "rev-vdW-DF2_prefactor_over_the_top_at_300_°C_per_s": "3.6e+12", "log10_rate_constant_per_s": {"rev-vdW-DF2": [11.3, 11.6, 11.7], "r²SCAN+rVV10": [11.4, 11.6, 11.8], "optB88-vdW": [10.4, 10.8, 11.1], "RPBE": [10.1, 10.6, 10.9], "range": [1.3, 1.0, 0.9], "range_without_RPBE": [1.0, 0.8, 0.7]}}, "backward": {"rev-vdW-DF2_zero_point_change_to_the_top_eV": -0.01, "rev-vdW-DF2_prefactor_over_the_top_at_300_°C_per_s": "2.5e+12", "log10_rate_constant_per_s": {"rev-vdW-DF2": [5.6, 6.8, 7.7], "r²SCAN+rVV10": [4.8, 6.1, 7.1], "optB88-vdW": [5.3, 6.5, 7.4], "RPBE": [5.4, 6.7, 7.5], "range": [0.8, 0.7, 0.6], "range_without_RPBE": [0.8, 0.7, 0.6]}}, "from_the_gas": {"about": "Of an ideal gas that is trapped at every collision, and then either leaves or takes this step, on 15 sites a nm².", "collisions_per_site_and_s_at_10_Pa": [9000.0, 8200.0, 7600.0], "log10_chance_per_collision": {"rev-vdW-DF2": [0.0, 0.0, 0.0], "r²SCAN+rVV10": [0.0, 0.0, 0.0], "optB88-vdW": [0.0, 0.0, 0.0], "RPBE": [0.0, 0.0, 0.0], "range": [0.0, 0.0, 0.0], "range_without_RPBE": [0.0, 0.0, 0.0]}}}, "in_rev-vdW-DF2": {"apart": {"chd*": "C to 1 Ru (×4)", "cyclo[CH2CHCHCHCHCH]*": "C to 1 Ru (×4)", "H*": "H to 2 Ru"}, "along_the_path": {"before": {"eV_against_the_top_on_the_structures_mesh": -0.04, "parting_C7–H9_Å": 1.21, "bonded": "C to 1 Ru (×5); H to 1 Ru"}, "top": {"eV_against_the_top_on_the_structures_mesh": 0.0, "parting_C7–H9_Å": 1.44, "bonded": "C to 1 Ru (×5); H to 1 Ru"}, "after": {"eV_against_the_top_on_the_structures_mesh": -0.35, "parting_C7–H9_Å": 2.41, "bonded": "C to 1 Ru (×5); H to 2 Ru"}}, "at_the_top": {"bonds_to_the_slab_Å": {"C1–Ru(s)": [2.19], "C3–Ru(s)": [2.38], "C5–Ru(s)": [2.15], "C7–Ru(s)": [2.31], "H9–Ru(s)": [1.8], "C13–Ru(s)": [2.16]}, "own_bonds_Å": {"C1–C3": 1.45, "C3–C5": 1.42, "C5–C7": 1.46, "C7–C10": 1.52, "C1–C13": 1.43, "C10–C13": 1.51}, "bader_charge_e": -0.25, "bader_charges_e": {"C1": -0.11, "C3": -0.09, "C5": -0.12, "C7": -0.07, "C10": 0.06, "C13": -0.12}, "work_function_eV": {"clean": 4.87, "with_it": 4.26}, "d_band_centre_of_the_bonded_atoms_when_clean_eV": -1.32, "largest_move_of_a_slab_atom_Å": 0.13, "wavenumbers_cm-1": "585i 77 80 121 254 286 354 360 473 518 546 594 663 752 774 819 822 874 900 909 952 968 1062 1092 1102 1120 1167 1252 1297 1340 1369 1388 1404 1433 1477 2866 2903 3020 3025 3056 3064 3074", "structure_Å": "C1 0.00 0.00 1.95; H2 0.85 -0.63 2.22; C3 0.21 1.44 1.96; H4 1.23 1.81 2.11; C5 -0.87 2.35 2.11; H6 -0.70 3.36 2.49; C7 -2.21 1.85 1.83; H8 -3.02 2.54 2.09; H9 -2.58 1.88 0.44; C10 -2.51 0.39 2.17; H11 -3.40 0.05 1.61; H12 -2.78 0.35 3.25; C13 -1.33 -0.53 1.92; H14 -1.47 -1.55 2.28; Ru(s) -0.58 -0.54 -0.10; Ru(s) -0.87 2.19 -0.03"}}, "notes": ["No barrier was sought between the gas and its adsorbed state."], "run_times": ["a search for a fragment's poses with the learned potential PET-MAD (94 atoms): 753 s on 16 vCPUs (AMD EPYC).", "a search for a step's saddles with the learned potential PET-MAD (94 atoms): 975 s on 16 vCPUs (AMD EPYC).", "rev-vdW-DF2 search for a saddle and its ends in our DFT code, with the learned potential PET-MAD choosing the steps (94 atoms): 970 s on 16 vCPUs (AMD EPYC).", "rev-vdW-DF2 relaxation of a slab in our DFT code (80 atoms): 45 s on 16 vCPUs (AMD EPYC).", "rev-vdW-DF2 single point on a slab in our DFT code, with a search for lower electronic states, 3 runs (80 to 94 atoms): 31 to 918 s each on 16 vCPUs (AMD EPYC, Intel Xeon).", "r²SCAN+rVV10 single point on a slab in our DFT code, with a search for lower electronic states, 2 runs (80 to 94 atoms): 170 to 377 s each on 16 vCPUs (AMD EPYC, Intel Xeon).", "optB88-vdW single point on a slab in our DFT code, with a search for lower electronic states, 2 runs (80 to 94 atoms): 45 to 129 s each on 16 vCPUs (AMD EPYC, Intel Xeon).", "RPBE single point on a slab in our DFT code, with a search for lower electronic states, 2 runs (80 to 94 atoms): 39 to 126 s each on 16 vCPUs (AMD EPYC, Intel Xeon).", "searches for saddles and their ends with a learned potential, and not DFT (94 atoms): 20 s on one shared H100.", "rev-vdW-DF2 force constants of an adsorbate by finite differences in our DFT code, 3 runs (94 atoms): 577 to 1,078 s each on 16 vCPUs (AMD EPYC)."]}